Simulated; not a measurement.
{"formula": "SrCdMn2F8", "space_group": "Cmmm", "property": "relaxed structure and formation energy", "method": {"name": "r²SCAN+U (U = 1.7 eV on Mn)", "program": "dft", "known_error": "On oxides and halides with a U in our tests, it missed measured formation enthalpies by 0.03 eV per atom and volumes by 1% on average. Its competing phases and elements may have used any of our builds. Put on one zero, their energies agreed within 0.13 meV per atom in nine of ten, but about one magnetic run in fifty ended in another state."}, "notes": ["A learned potential took the relaxation's first steps, and DFT finished it. No distortion of lower symmetry was looked for, except any that an order of spins or orbitals brings, so the crystal may be unstable against one.", "The hull is built from a list of measured and predicted phases of these elements, in the same method. Most of those were relaxed by a learned potential and then loosely by DFT, which in a few left the potential's cell as it was.", "The energies of the metals with a U, and of O₂, F₂ and Cl₂, each have a shift that is fitted to measured formation enthalpies.", "In our tests on fluorides of Cr and Co, the method favoured the metal's higher valence by about 0.2 eV per metal atom, which bears on the energy above the hull.", "A label such as F1 counts that element's sites, in the structure's order.", "The formation energy is relative to fcc Sr (ferromagnetic in r²SCAN, unlike the real metal; the moments lower that metal by about 8 meV per Sr atom), hcp Cd, Mn's fitted energy and F₂'s fitted energy.", "Our list of phases has no other structure of this formula, so none was compared.", "Its gap is called direct or indirect in the zone of the magnetic cell, which is twice as large as the crystal's primitive cell and folds its bands.", "In our tests on five chlorides and bromides, the gap in r²SCAN with a U was up to 1.5 eV too narrow. We have tested no fluoride, whose gap may be several eV too narrow.", "r²SCAN+U can choose the wrong magnetic order, or give one to a crystal that really has none."], "structure": {"cell": {"a": 7.18, "b": 7.278, "c": 6.954}, "sites": [["Sr", "2a", 0, 0, 0], ["Cd", "2d", 0, 0, 0.5], ["Mn", "4l", 0, 0.5, 0.257], ["F", "4i", 0, 0.3263, 0], ["F", "4j", 0, 0.3113, 0.5], ["F", "8o", 0.2107, 0, 0.2657]], "relaxed_in": "r²SCAN+U (U = 1.7 eV on Mn)", "before_relaxation": {"source": "a calculated one from the Alexandria database", "space_group": "Cmmm", "cell": {"a": 7.293, "b": 7.39, "c": 7.028}, "sites": [["Sr", "2a", 0, 0, 0], ["Cd", "2d", 0, 0, 0.5], ["Mn", "4l", 0, 0.5, 0.2563], ["F", "4i", 0, 0.3253, 0], ["F", "4j", 0, 0.312, 0.5], ["F", "8o", 0.2108, 0, 0.264]]}}, "values": {"formation_energy_eV_per_atom": -3.102, "energy_above_hull_meV_per_atom": 65, "band_gap_eV": 2.96, "gap_is_direct": false, "least_direct_gap_eV": 3.25, "density_g_per_cm3": 4.22, "volume_Å3_per_atom": 15.14, "magnetic_order": "antiferromagnetic", "kind_of_order_is_decided_in_this_method": true, "net_moment_μB_per_formula_unit": 0.0, "dimensions_of_bonding": 3, "is_polar": false, "nearest_neighbours_Å": {"Mn–F": 2.08, "Cd–F": 2.22, "Sr–F": 2.37}, "neighbours": {"Sr": "6 F (2 at 2.37 and 4 at 2.39 Å) [SrF₆ octahedron, angles 79 to 101°]", "Cd": "6 F (4 at 2.22 and 2 at 2.27 Å) [CdF₆ octahedron, angles 86 to 94°]", "Mn": "6 F (2 at 2.08, 2 at 2.18 and 2 at 2.19 Å) [MnF₆ octahedron, angles 71 to 106°]", "F1": "2 Mn at 2.19 Å and 1 Sr at 2.37 Å", "F2": "2 Mn at 2.18 Å and 1 Cd at 2.27 Å", "F3": "1 Mn at 2.08 Å, 1 Cd at 2.22 Å and 1 Sr at 2.39 Å"}, "shortest_distances_of_other_pairs_Å": {"Mn–Mn": 3.38, "Sr–Cd": 3.48, "Cd–Mn": 3.97}, "lowest_mixture_of_other_formulas": [{"formula": "MnF2", "space_group": "P4_2/mnm", "share_of_atoms": 0.5, "formation_energy_eV_per_atom": -2.953, "structure_is_from": "the Materials Project"}, {"formula": "CdF2", "space_group": "Fm-3m", "share_of_atoms": 0.25, "formation_energy_eV_per_atom": -2.509, "structure_is_from": "the Materials Project"}, {"formula": "SrF2", "space_group": "Fm-3m", "share_of_atoms": 0.25, "formation_energy_eV_per_atom": -4.254, "structure_is_from": "the Materials Project"}], "energy_above_that_mixture_meV_per_atom": 65}, "notes_on_the_results": {"notes": ["Through its 6 F, Sr shares edges with 2 Cd, and corners with 8 Mn. Through its 6 F, Cd shares edges with 2 Sr, and corners with 8 Mn. Through its 6 F, Mn shares edges with 2 Mn, and corners with 4 Sr and 4 Cd.", "Occupations of the d shells' natural orbitals, out of 1 for each spin, with U = 1.7 eV on Mn: Mn, majority 1.00 × 4, 0.99 and minority 0.07, 0.06, 0.02 × 3."]}, "run_times": {"relaxation_and_ground_state": ["The learned potential PET-OMat, first guess at the structure, which DFT may not use (12 atoms): 8 s on 4 vCPUs (AMD EPYC).", "r²SCAN+U single point, 14 runs (spin-polarised): from 14 s (12 atoms, 32 k-points, light settings) to 41 s (12 atoms, 216 k-points) on 4 vCPUs, summing to 5.2 min.", "r²SCAN+U single point, 3 runs (spin-polarised): from 11 s (12 atoms, 256 k-points) to 29 s (24 atoms, 128 k-points) on 16 vCPUs (Intel Xeon), summing to 53 s.", "r²SCAN+U relaxation (12 atoms, 60 k-points, spin-polarised, 6 steps): 10 s on 16 vCPUs (Intel Xeon).", "r²SCAN+U single point with band energies, 3 runs (24 atoms, 128 k-points, spin-polarised): from 33 s (bands at 15 k-points) to 44 s (bands at 60 k-points) on 16 vCPUs (Intel Xeon), summing to 2.0 min.", "Together these used 70 vCPU-minutes."]}}